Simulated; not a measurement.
{"formula": "Na3Fe(BO3)(PO4)", "space_group": "P2_1/m", "property": "relaxed structure and formation energy", "method": {"name": "r²SCAN+U (U = 2.5 eV on Fe)", "program": "dft", "known_error": "On oxides and halides with a U in our tests, it missed measured formation enthalpies by 0.03 eV per atom and volumes by 1% on average. Its competing phases and elements may have used any of our builds. Put on one zero, their energies agreed within 0.13 meV per atom in nine of ten, but about one magnetic run in fifty ended in another state."}, "notes": ["A learned potential took the relaxation's first steps, and DFT finished it. No distortion of lower symmetry was looked for, except any that an order of spins or orbitals brings, so the crystal may be unstable against one.", "The hull is built from a list of measured and predicted phases of these elements, in the same method. Most of those were relaxed by a learned potential and then loosely by DFT, which in a few left the potential's cell as it was.", "The energies of the metals with a U, and of O₂, F₂ and Cl₂, each have a shift that is fitted to measured formation enthalpies.", "A label such as Na1 counts that element's sites, in the structure's order.", "Our list of phases has no other structure of this formula, so none was compared.", "The relaxed crystal is itself among the listed phases, one from the Materials Project.", "Its gap is called direct or indirect in the zone of the magnetic cell, which is twice as large as the crystal's primitive cell and folds its bands.", "In our tests on oxides, the gap in r²SCAN with a U missed measured ones by 0.5 eV on average, and was about as often too wide as too narrow.", "r²SCAN+U can choose the wrong magnetic order, or give one to a crystal that really has none."], "structure": {"cell": {"a": 5.2, "b": 6.588, "c": 8.838, "beta": 91.1}, "sites": [["Na", "2e", 0.2417, 0.25, 0.0736], ["Na", "4f", 0.2481, 0.5017, 0.7475], ["Fe", "2e", 0.7754, 0.25, 0.6622], ["B", "2e", 0.7308, 0.25, 0.9348], ["P", "2e", 0.2835, 0.25, 0.4228], ["O", "2e", 0.1318, 0.25, 0.5698], ["O", "2e", 0.5273, 0.25, 0.8282], ["O", "2e", 0.5756, 0.25, 0.4628], ["O", "2e", 0.6987, 0.25, 0.0844], ["O", "2e", 0.9679, 0.25, 0.8641], ["O", "4f", 0.217, 0.0634, 0.3248]], "relaxed_in": "r²SCAN+U (U = 2.5 eV on Fe)", "before_relaxation": {"source": "a calculated one from the Materials Project", "space_group": "P2_1/m", "cell": {"a": 5.245, "b": 6.696, "c": 8.943, "beta": 90.94}, "sites": [["Na", "2e", 0.2432, 0.25, 0.0755], ["Na", "4f", 0.2501, 0.5019, 0.7478], ["Fe", "2e", 0.7783, 0.25, 0.6616], ["B", "2e", 0.7366, 0.25, 0.9347], ["P", "2e", 0.2891, 0.25, 0.4229], ["O", "2e", 0.1385, 0.25, 0.5703], ["O", "2e", 0.5325, 0.25, 0.8291], ["O", "2e", 0.5825, 0.25, 0.4615], ["O", "2e", 0.7061, 0.25, 0.0836], ["O", "2e", 0.973, 0.25, 0.8626], ["O", "4f", 0.2227, 0.0642, 0.3255]]}}, "values": {"formation_energy_eV_per_atom": -2.334, "energy_above_hull_meV_per_atom": 26, "band_gap_eV": 2.21, "gap_is_direct": false, "least_direct_gap_eV": 2.24, "density_g_per_cm3": 3.06, "volume_Å3_per_atom": 11.64, "magnetic_order": "antiferromagnetic", "kind_of_order_is_decided_in_this_method": true, "net_moment_μB_per_formula_unit": 0.0, "dimensions_of_bonding": 3, "is_polar": false, "nearest_neighbours_Å": {"B–O": 1.34, "P–O": 1.53, "Fe–O": 1.97, "Na–O": 2.22}, "neighbours": {"Na1": "6 O at 2.31 to 2.83 Å", "Na2": "7 O at 2.22 to 2.89 Å", "Fe": "6 O at 1.97 to 2.07 Å [FeO₆ octahedron, angles 70 to 108°]", "B": "3 O (1 at 1.34, 1 at 1.39 and 1 at 1.40 Å)", "P": "4 O (1 at 1.53, 2 at 1.54 and 1 at 1.55 Å)", "O1": "1 P at 1.53 Å, 1 Fe at 2.04 Å (P–O–Fe 146°) and 2 Na at 2.36 Å", "O2": "1 B at 1.40 Å, 1 Fe at 1.97 Å (B–O–Fe 90°) and 3 Na (2 at 2.31 and 1 at 2.65 Å)", "O3": "1 P at 1.55 Å, 1 Fe at 2.03 Å (P–O–Fe 133°) and 2 Na at 2.65 Å", "O4": "1 B at 1.34 Å and 4 Na (2 at 2.22, 1 at 2.38 and 1 at 2.83 Å)", "O5": "1 B at 1.39 Å, 1 Fe at 2.03 Å (B–O–Fe 88°) and 3 Na (1 at 2.31 and 2 at 2.45 Å)", "O6": "1 P at 1.54 Å, 1 Fe at 2.07 Å (P–O–Fe 140°) and 3 Na (1 at 2.52, 1 at 2.54 and 1 at 2.89 Å)"}, "shortest_distances_of_other_pairs_Å": {"Na–B": 2.85, "Na–Fe": 3.05, "Na–P": 3.09, "Na–Na": 3.27}, "lowest_mixture_of_other_formulas": [{"formula": "Na3PO4", "space_group": "P-42_1c", "share_of_atoms": 0.44, "formation_energy_eV_per_atom": -2.445, "structure_is_from": "the Materials Project"}, {"formula": "Na3B7O12", "space_group": "P-1", "share_of_atoms": 0.242, "formation_energy_eV_per_atom": -2.628, "structure_is_from": "the Materials Project"}, {"formula": "Fe2O3", "space_group": "R-3c", "share_of_atoms": 0.165, "formation_energy_eV_per_atom": -1.703, "structure_is_from": "the Materials Project"}, {"formula": "Na3Fe(PO4)2", "space_group": "C2/c", "share_of_atoms": 0.154, "formation_energy_eV_per_atom": -2.396, "structure_is_from": "the Materials Project"}], "energy_above_that_mixture_meV_per_atom": 26}, "notes_on_the_results": {"notes": ["Through its 6 O, Na1 shares edges with 6 Na, 2 B and 1 P, and corners with 2 Na (Na–O–Na 176°) and 4 Fe. Through its 7 O, Na2 shares faces with 1 Na and 1 Fe, edges with 4 Na, 1 Fe and 1 P, and corners with 2 Na, 1 Fe, 3 B and 2 P. Through its 6 O, Fe shares faces with 2 Na, edges with 2 Na and 1 B, and corners with 6 Na and 4 P. Through its 3 O, B shares edges with 2 Na and 1 Fe, and corners with 6 Na. Through its 4 O, P shares edges with 3 Na, and corners with 4 Na and 4 Fe.", "The formation energy is relative to bcc Na, Fe's fitted energy, α-rhombohedral B, black P (measured enthalpies usually start from red P or else from white P, which lies higher) and O₂'s fitted energy.", "Occupations of the d shells' natural orbitals, out of 1 for each spin, with U = 2.5 eV on Fe: Fe, majority 1.00 × 3, 0.99 × 2 and minority 0.32, 0.21, 0.09, 0.08, 0.06."]}, "run_times": {"relaxation_and_ground_state": ["The learned potential PET-OMat, first guess at the structure, which DFT may not use (26 atoms): 12 s on 4 vCPUs (Intel Xeon).", "r²SCAN+U single point, 15 runs (spin-polarised): from 7 s (26 atoms, 36 k-points) to 67 s (52 atoms, 60 k-points) on 16 vCPUs, summing to 3.6 min.", "r²SCAN+U single point, 2 runs (26 atoms, light settings): 20 s (36 k-points) and 20 s (32 k-points, spin-polarised) on 4 vCPUs.", "r²SCAN+U relaxation (26 atoms, 36 k-points, spin-polarised, 6 steps): 23 s on 16 vCPUs (Intel Xeon).", "r²SCAN+U single point with band energies, 2 runs (52 atoms, 60 k-points, spin-polarised): 65 s (bands at 52 k-points) and 2.0 min (bands at 81 k-points) on 16 vCPUs (Intel Xeon).", "Together these used 1.9 vCPU-hours."]}}